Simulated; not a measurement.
{"formula": "TiRhPd", "space_group": "P6_3/mmc", "property": "orbital make-up of the electronic states", "method": {"name": "r²SCAN, with Löwdin's projections of the states", "program": "our DFT code", "known_error": "In our tests on 61 crystals, our DFT code and VASP agreed within 0.05 eV on a centre and 1 point on a share nine times in ten, but another choice of orbitals often changes a share by 10 to 60% of itself, and typically moves a centre by 0.1 eV, or by 0.3 for an early metal's d and 0.7 for a metal's p."}, "notes": ["Our DFT code projects the states on free atoms' orbitals, made orthogonal by Löwdin's method, and our own script averages over energy, so counts and shares are approximate.", "A shell's centre is the mean energy of the middle 80% of its filled states, over all its element's atoms, and its marks are the means around their 10% and 90% points. Its count includes its share of the bonds, so a formally empty shell has one too.", "Energies are from the Fermi level, and states are counted down to −12 eV, or −17 for Ti 3d. A shell may have gaps between its marks, so its centre is a mean and needn't be a level. Weight in a distant band can pull a mark far out, and the centre too.", "Densities of states are of both spins, and are converged to about 5%, except beside narrow peaks and in dips. Those at the Fermi level are averaged over about 0.1 eV, so beside a steep edge they take in its tail.", "The rest of the states lies in shells that aren't named, such as most elements' outer s, or in no orbital, as between the atoms. Most metals' empty p shells aren't projected on, so their neighbours' counts and shares take in part of that weight."], "values": {"filled_shells": {"Ti 3d": {"electrons_per_atom": 2.7, "centre_eV": -2.67, "lower_mark_eV": -5.0, "upper_mark_eV": -0.3}, "Rh 4d": {"electrons_per_atom": 8.4, "centre_eV": -2.98, "lower_mark_eV": -4.9, "upper_mark_eV": -1.4}, "Pd 4d": {"electrons_per_atom": 9.2, "centre_eV": -3.57, "lower_mark_eV": -5.2, "upper_mark_eV": -1.6}}, "states_at_the_fermi_level_per_eV_per_atom": 0.87, "mean_states_per_eV_per_atom_in_ranges_from_the_fermi_level": {"−1.5 to 0 eV": 0.62, "−0.3 to 0 eV": 0.71, "0 to 0.3 eV": 0.88, "0 to 1.5 eV": 0.92}, "shares_at_the_fermi_level_percent": {"Ti 3d": 50, "Rh 4d": 18, "Pd 4d": 12, "the rest": 21}, "states_at_the_fermi_level_per_eV_per_atom_of_its_element": {"Ti 3d": 1.29, "Rh 4d": 0.46, "Pd 4d": 0.31}}, "structure": {"cell": {"a": 4.359, "c": 5.356}, "sites": [["Ti", "2c", "1/3", "2/3", 0.25], ["Rh", "2d", "1/3", "2/3", 0.75], ["Pd", "2a", 0, 0, 0]], "relaxed_in": "r²SCAN", "starting_structure": "a calculated one from the Alexandria database"}, "ground_state": {"method": "r²SCAN", "program": "our DFT code", "energy_above_hull_meV_per_atom": 79, "magnetic_order": "none"}, "notes_on_the_results": {"notes": ["Within 1.5 eV of the Fermi level the density of states, per eV and atom and averaged over about 0.1 eV, is highest (1.15) at the upper end of that range. Within 1.5 eV of the Fermi level it is lowest (0.29) at −0.55 eV."]}, "run_times": {"this_property": ["Our DFT code, r²SCAN single point with density of states (6 atoms, 700 k-points, 3,468-point k-mesh for the density of states): 24 s on 4 vCPUs (AMD EPYC)."]}}